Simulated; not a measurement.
{"film": "amorphous In–Ge oxide (In:Ge = 5:1)", "defect": "one H in an oxygen vacancy", "series": "Single H atoms in oxygen vacancies in amorphous In–Ge oxide (In:Ge = 5:1), from site to site", "method": "Plane-wave PAW DFT in our DFT code, at the one k-point (¼, ¼, ¼) and at the film's own fixed lattice. r²SCAN found the structures, with the middle of a smooth cutoff at 330 eV in the searches and then at 540 eV. HSE06, DD-PBE0 and HISS are single points at those structures, at 510 eV. DD-PBE0 has 1/ε∞ = 0.26 of exact exchange, by the film's calculated ε∞, and HISS is a double range-separated hybrid. An even number of electrons was relaxed without spin, and then tested for a lower magnetic state in r²SCAN, but in the hybrids only at saddles with a narrow gap. \"HSE06, relaxed\" is no single point, but has each structure converged again in HSE06. At each charge DFT relaxed starting structures about the site, and for a full shell that stayed there a learned potential proposed more. The lowest form at the site was taken, which needn't be the lowest in the cell. Where hops were searched, it then settled, step by step, into any lower minimum that it reaches with its electrons kept, either over less than 0.2 eV or, if that minimum is no hop away, by a way no higher than its lowest hop. Values are for the settled form unless they say otherwise. Only forms with the H on metal were searched, and a hydroxyl beside trapped electrons may lie lower, as one did by 1.1 eV in r²SCAN in a cell of amorphous SnO₂. Further electrons count as the defect's if a metal within 4.2 Å of the H has a good share of them, so their trap may be a new bond beside it. Some starts at −1 moved metals, an O or the H by 1 to 3 Å to make room for one, and how fast such a form arises is unknown. The learned potential followed up only the first round of those starts, and only where that gave a new or lower form. A formation energy has the Fermi level at the conduction edge, counts O from ½O₂ and H from ½H₂ at rest, and has Kumagai and Oba's correction for a charge's images. A level (q/q′) is the Fermi level at which those charges tie. Levels are counted from the same method's conduction edge in the perfect cell, with its atoms at rest, so a negative one is in the gap and a positive one in the band. That edge is at Γ, from a 2×2×2 mesh. Electrons that spread over more than a quarter of the atoms are the band's, and give no value. Atoms' shares and charges, lengths and harmonic wavenumbers are r²SCAN's. A free energy adds the ideal gas and three modes for each atom that comes or goes, and no other change in the film's vibrations or edges. To see whether the glass itself had relaxed, each full shell's form was undone, with any missing O put back in the best of up to 25 holes. A form one hop away wasn't, and may include such a gain. It's the end of one of the lowest few hops, and others may end lower. A metal counts as bonded to O and to H within 2.65 and 2.45 Å for In and 2.35 and 2.1 Å for Ge. A bond to O is broken or made if it passes that by 0.15 Å on both sides. Coordinates are in Å from the O, the vacant site, the H or the middle of two H.", "film's_making": "The film is modelled by 6 cubic and periodic cells of 155 atoms, with no surface and no hydrogen of their own. They're fully oxidised (In at +3, Ge at +4), so no cation dopes them, and they have no carriers. A learned potential cooled each from a melt, at 30 K/ps from 1,900 to 700 K, at no pressure. Its cations began mixed at random, and cells so small can't show whether they would separate. 1 more of this film's cells was dropped for beginning to crystallise. r²SCAN relaxed the cells to zero pressure, though a cube keeps a shear stress, mostly of 1 to 2 GPa, and aged them: it put a vacancy (neutral, and +2) or a proton at each O, or a hydride beside each metal atom, relaxed, undid that and relaxed again, and kept forms that were over 0.04 eV lower with no O–O or metal–metal bond. A wider search can still find lower ones. A sputtered or ALD film isn't made so, and its structure may differ.", "known_errors": "A random sample of defects was repeated, across some tens of amorphous oxides of In or Sn with various other cations. At the same structures, 34 r²SCAN levels differed in VASP by 0.03 eV, and 70 formation energies by 0.05 (root mean squares; 2 and 4% of the gap). From each method's conduction edge, 136 levels lay on average 0.53 eV higher in r²SCAN than in the RPA with G₀W₀'s edge, and 0.38 higher in HSE06 (20 and 14% of G₀W₀'s gap). DD-PBE0's and HISS's differed from the RPA's by 2 and 4% of it (root mean squares), though their gaps are 19 and 23% wider. None of those was a one-electron level, or that of a hydroxyl's own search. The following tests are of the same methods in amorphous In–Ga–Zn oxides, and not in this film. At 34 sites r²SCAN's search was repeated with twice the effort and another seed. Of their 60 forms, 49 kept their energy within 0.05 eV. Seven came out lower, by up to 0.4 eV (about 30% of r²SCAN's gap), and four higher, by up to 0.75. Forms in five compositions were relaxed again in cells eight times as large, in r²SCAN at the lower cutoff and with no new search. Some bare vacancies then gave their electrons to the band, and fell by 0.4 to 1.5 eV (30% of r²SCAN's gap or more), so the small cell can hold forms that a film wouldn't. They were all three neutral ones whose filled level lay within 0.3 eV of the conduction edge, three of 13 from there to 0.7, and seven of nine at +1 within 0.6, but none of 13 deeper forms. With electrons kept at the defect, 39 levels moved by 0.05 eV (root mean square; 4% of that gap), and 81 formation energies by 0.06, but 20 others, in which more than five atoms move over 0.5 Å, by 0.18 (15%). Those tests were made before starts that rearrange the film were added at −1. With about twice the starts, that form's energy then stayed within 0.05 eV at 11 of 16 sites, fell at two, by up to 0.7 eV (about half of r²SCAN's gap), and rose at three, by up to 0.5. In cells eight times as large, 20 forms with two electrons trapped beside one H were relaxed again too. Five of the nine whose filled level lay over r²SCAN's conduction edge or within 0.3 eV of it gave them to the band, but none of 11 deeper ones. With their electrons kept, their levels moved by 0.05 eV (root mean square; 3% of r²SCAN's gap).", "lab_check": "Nothing that this method gives for defects in this film has been checked against measurements. Against six measured amorphous oxides with Sn or Mg, HSE06's gaps were on average 31% too narrow, and HISS's and DD-PBE0's 12 and 15% off (root mean squares). What follows is of the same method in oxides of In, Ga and Zn alone. We found no measured thermodynamic level or formation energy of this defect in an amorphous film, so those and their trends with composition are unchecked. In crystalline ZnO, r²SCAN makes H on an O site a shallow donor, as is observed. Five of hydrogen's harmonic wavenumbers in crystalline ZnO and In₂O₃ were 5.3% from measured ones in r²SCAN (root mean square, with the stretches' anharmonicity taken out), which just misses our bar of 5%. This defect's two were 8% low and 5% high. HSE06's gap of amorphous InGaZnO₄ is 21% under measured ones, and DD-PBE0's and HISS's are 8 to 9% over.", "cell": {"atoms": "In50 Ge10 O95", "side_Å": 12.77, "film's_density_g/cm³": 6.45}, "site": "cell 5, site 136 (In2Ge), an O that was chosen at random, apart from its cell's others", "that_O_in_the_perfect_film": {"its_metals_(and_how_many_O_each_has)": "Ge at 1.73 Å (4 O), In at 2.04 Å (5 O), In at 2.24 Å (5 O)", "Bader_charge_e": -1.31, "electron's_potential_energy_over_the_mean_at_O_eV": -0.31, "atoms_within_3.5_Å_xyz": "O 0.00 0.00 0.00; Ge 1.45 -0.66 0.68; In -1.72 1.10 -0.04; In -0.50 -1.60 -1.48; O 1.51 -1.96 -0.50; O -1.94 -0.12 -2.05; O 1.01 -1.21 2.37; O -1.89 -0.75 2.09; O 1.88 2.05 -0.94; O 2.88 0.22 1.02; O -1.70 -2.59 -0.21; O -1.17 2.58 -1.39; Ge -0.64 -1.85 2.58; O -1.82 2.35 1.66"}, "cell's_gap_eV": {"r²SCAN": 1.22, "HSE06": 2.17, "DD-PBE0": 2.96, "HISS": 3.09, "HSE06, relaxed": 2.23}, "calculated_static_permittivity_in_the_correction": 15.0, "charges": [{"charge": "+1", "starting_structures": "27", "hydrogen_is": "H on metal", "hydrogen": [{"nearest_O_Å": 2.6, "its_metals": "Ge at 1.55 Å (3 O), In at 2.08 Å (5 O)", "Bader_charge_e": -0.38}], "from_the_chosen_site_Å": 0.64, "film's_change": {"furthest_move": "In by 0.55 Å", "move_over_0.5_Å": "1 In", "bonds_made": "1 In–O"}, "atoms_within_3.5_Å_xyz": "H 0.00 0.00 0.00; Ge 1.14 -1.02 0.27; In -1.99 0.50 -0.34; O 1.61 1.56 -1.31; O 0.75 -1.65 1.94; O 1.02 -2.25 -0.97; O 2.67 -0.30 0.60; O -2.03 -1.12 1.57; O -1.48 2.01 -1.65; O -2.08 1.84 1.28; O -2.11 -0.65 -2.29; Ge -0.89 -2.32 2.16; In -0.99 -2.45 -2.17", "H's_wavenumbers_cm⁻¹": [1990, 723, 669], "formation_energy_eV": {"r²SCAN": 2.7, "HSE06": 2.83, "DD-PBE0": 3.19, "HISS": 3.56, "HSE06, relaxed": 2.83}, "of_which_the_images'_correction_in_r²SCAN_eV": 0.09, "a_lower_form_one_hop_away": {"hop": "from H on metal to a hydroxyl", "barrier_in_r²SCAN_eV": 0.87, "formation_energy_eV": {"r²SCAN": 1.59, "HSE06": 1.74, "DD-PBE0": 2.12, "HISS": 2.7, "HSE06, relaxed": 1.77}}, "to_add_for_a_free_energy_eV": {"for its H, against 0.05 bar of H₂": {"100 °C": 0.32, "250 °C": 0.44}, "note": "Those two gases can't be in equilibrium together. In H₂, water sets a far lower potential for O, which wasn't calculated."}}, {"charge": "0", "starting_structures": "10, of which 7 gave electrons to the conduction band", "hydrogen_is": "H on metal", "hydrogen": [{"nearest_O_Å": 2.465, "its_metals": "In at 1.83 Å (4 O), In at 2.14 Å (4 O)", "Bader_charge_e": -0.32}], "trapped_electrons": {"of_the_highest_filled_level": "Ge with 3 O has 24% (and gains 0.69 e), In with 4 O has 6% (and gains 0.32 e)", "closest_of_those_metals": "Ge–In at 2.78 Å, against 3.70 in the perfect film"}, "from_the_chosen_site_Å": 0.83, "film's_change": {"furthest_move": "In by 1.67 Å", "move_over_0.5_Å": "3 In and 3 O", "bonds_broken": "4 In–O", "bonds_made": "5 In–O"}, "trapped_electrons'_Kohn–Sham_level_eV": {"r²SCAN": -0.47, "HSE06": -1.14, "DD-PBE0": -1.9, "HISS": -1.92, "HSE06, relaxed": -1.06}, "formation_energy_eV": {"r²SCAN": 4.76, "HSE06": 4.96, "DD-PBE0": 5.0, "HISS": 5.62, "HSE06, relaxed": 4.96}}, {"charge": "−1", "starting_structures": "85, of which 36 gave electrons to the conduction band, 2 went to another place or bonding and 1 trapped their charge elsewhere in the film", "hydrogen_is": "H on metal", "hydrogen": [{"nearest_O_Å": 2.739, "its_metals": "In at 1.74 Å (4 O)", "Bader_charge_e": -0.37}], "trapped_electrons": {"of_the_highest_filled_level": "Ge with 3 O has 35% (and gains 1.10 e)"}, "from_the_chosen_site_Å": 0.18, "film's_change": {"furthest_move": "Ge by 1.99 Å", "move_over_0.5_Å": "1 Ge, 11 O and 6 In", "bonds_broken": "6 In–O and 1 Ge–O", "bonds_made": "10 In–O and 1 Ge–O"}, "atoms_within_3.5_Å_xyz": "H 0.00 0.00 0.00; In -1.38 1.06 -0.02; Ge 1.22 0.89 2.20; O -1.89 0.02 -1.99; In -0.75 -1.88 -1.92; O -1.77 -0.63 2.25; O -1.65 -2.47 -0.21; O 1.74 2.37 -0.79; O 1.30 -2.31 -1.68; O 1.08 -0.94 2.86; O 2.83 0.66 1.41; O -1.27 2.71 -1.37; Ge -0.51 -1.69 2.83; O -1.87 2.38 1.65; O -3.49 0.24 0.11", "H's_wavenumbers_cm⁻¹": [1700, 614, 517], "trapped_electrons'_Kohn–Sham_level_eV": {"r²SCAN": -0.27, "HSE06": -0.83, "DD-PBE0": -1.57, "HISS": -1.42, "HSE06, relaxed": -0.91}, "formation_energy_eV": {"r²SCAN": 3.95, "HSE06": 3.77, "DD-PBE0": 3.44, "HISS": 3.78, "HSE06, relaxed": 3.74}, "of_which_the_images'_correction_in_r²SCAN_eV": 0.06, "to_add_for_a_free_energy_eV": {"note": "Those two gases can't be in equilibrium together. In H₂, water sets a far lower potential for O, which wasn't calculated."}}], "level_(+1/−1)_from_the_conduction_edge_eV": {"r²SCAN": 0.62, "HSE06": 0.47, "DD-PBE0": 0.13, "HISS": 0.11, "HSE06, relaxed": 0.45}, "that_level_with_the_lower_forms_one_hop_away_eV": {"r²SCAN": 1.18, "HSE06": 1.02, "DD-PBE0": 0.66, "HISS": 0.54, "HSE06, relaxed": 0.99}, "stable_charge_at_the_conduction_edge,_before_any_hop": {"r²SCAN": "+1", "HSE06": "+1", "DD-PBE0": "+1", "HISS": "+1", "HSE06, relaxed": "+1"}, "those_methods_agree_on_it": true, "formation_energy_of_this_site's_vacancy_with_no_H,_before_any_settling_elsewhere,_by_charge_eV": {"+2": {"r²SCAN": 3.1, "HSE06": 3.27, "DD-PBE0": 3.98, "HISS": 4.47, "HSE06, relaxed": 3.32}, "0": {"r²SCAN": 2.83, "HSE06": 2.77, "DD-PBE0": 2.81, "HISS": 3.29, "HSE06, relaxed": 2.73}}, "energy_of_filling_it_from_H₂,_for_each_H,_with_electrons_at_the_conduction_edge_eV": {"from charge 0 to +1": {"r²SCAN": -0.13, "HSE06": 0.06, "DD-PBE0": 0.38, "HISS": 0.27, "HSE06, relaxed": 0.1}, "from charge +2 to +1": {"r²SCAN": -0.4, "HSE06": -0.44, "DD-PBE0": -0.79, "HISS": -0.91, "HSE06, relaxed": -0.48}}, "repeats": [{"method": "Exact exchange with RPA correlation in our DFT code, on r²SCAN's orbitals, with a screening cutoff of 200 eV and at the same k-point and structures. The program warns of so coarse a mesh, but in one InGaZnO₄ cell a 2×2×2 one moved a level and two barriers by under 0.01 eV (about 1% of a barrier). The gap and the edge are G₀W₀'s, on r²SCAN, with a 2×2×2 mesh and a screening cutoff of 100 eV, and the images' correction is r²SCAN's.", "cell's_gap_eV": 2.42, "level_(+1/−1)_from_the_conduction_edge_eV": 0.04}], "notes": ["At charge 0, in r²SCAN, the highest filled level lies over the conduction edge or within 0.6 eV of it, so in a larger cell the band may take its electrons.", "At charge 0, the form given is a separate and much higher structure, and not the lowest charge's form with one electron fewer, so no level is taken from it.", "At charge −1, in r²SCAN, the highest filled level lies over the conduction edge or within 0.3 eV of it, so in a larger cell the band may take its electrons.", "At charge −1, the film doesn't go back once the defect is undone, but in r²SCAN stays 0.28 eV over where it began."], "note_on_the_runs": "A run of rough relaxations has up to four, with the time of all and the steps of the longest.", "run_times": ["rough r²SCAN relaxations of a search, in our DFT code, 49 runs (155 atoms): 59 to 1,605 s each on 4 vCPUs (AMD EPYC, AMD EPYC 9755, Intel Xeon).", "relaxations with a learned potential, and not DFT, 3 runs (155 atoms): 7 to 8 s each on one shared H100.", "r²SCAN relaxation and single point, in our DFT code, 5 runs (155 atoms): 142 to 564 s each on 8 vCPUs (AMD EPYC, AMD EPYC 9755).", "single points in HSE06, DD-PBE0, HISS, with the search for lower states, in our DFT code, 4 runs (155 atoms): 36 to 112 s each on one H100.", "HSE06 relaxation and single point, in our DFT code, 4 runs (155 atoms): 21 to 55 s each on one H100.", "r²SCAN force constants by finite differences, in our DFT code, 3 runs (155 atoms): 190 to 224 s each on 8 vCPUs (AMD EPYC 9755).", "the molecule O₂ in each method, in our DFT code (2 atoms): 46 s on one H200.", "the molecule H₂ in each method, in our DFT code (2 atoms): 46 s on one H200.", "single point with r²SCAN, then GW, in our DFT code (155 atoms): 38 s on one H100.", "single point with r²SCAN, then the RPA, in our DFT code, 2 runs (155 atoms): 88 to 89 s each on one H100.", "single points in r²SCAN, HSE06, DD-PBE0, HISS, with the search for lower states, in our DFT code (155 atoms): 113 s on one H100.", "single points in HSE06, with the search for lower states, in our DFT code (155 atoms): 34 s on one H100."]}